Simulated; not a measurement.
{"formula": "C4H2Cl2N4O2", "space_group": "C2/c", "property": "spin–orbit splittings at the band edges", "method": {"name": "r²SCAN with spin–orbit coupling", "program": "dft", "known_error": "In our tests on 11 semiconductors with no atom heavier than tellurium, r²SCAN's split-off energies were typically 5% under the measured ones (in Carrier and Wei, arXiv:cond-mat/0403409), while its gaps are usually too narrow, and its spin splittings have had only one test against measurement (Sakano et al., arXiv:1205.3005)."}, "notes": ["The bands, and so the gap, were made self-consistent with spin–orbit coupling, with no atom moved.", "The crystal has an inversion, which with time reversal keeps every level twofold, so no band's spins are split.", "Coordinates of k are in the reciprocal axes of the conventional cell.", "The remaining notes are on the crystal's structure and ground state.", "In a crystal of molecules, the gap in r²SCAN+rVV10 was typically 35 to 45% narrower than by G₀W₀ in our tests."], "structure": {"cell": {"a": 17.511, "b": 6.495, "c": 13.884, "beta": 115.71}, "sites": [["C", "8f", 0.1128, 0.4314, 0.1173], ["C", "8f", 0.1426, 0.3839, 0.6735], ["C", "8f", 0.1639, 0.3381, 0.0718], ["C", "8f", 0.2523, 0.3869, 0.6317], ["H", "8f", 0.0979, 0.0745, 0.0115], ["H", "8f", 0.1874, 0.1211, 0.9858], ["O", "8f", 0.0212, 0.4501, 0.3926], ["O", "8f", 0.022, 0.1569, 0.0758], ["N", "8f", 0.0335, 0.3415, 0.1002], ["N", "8f", 0.148, 0.1618, 0.0195], ["N", "8f", 0.2132, 0.2932, 0.6827], ["N", "8f", 0.2334, 0.4405, 0.0784], ["Cl", "8f", 0.0934, 0.2628, 0.7404], ["Cl", "8f", 0.1593, 0.238, 0.3646]], "relaxed_in": "r²SCAN+rVV10", "starting_structure": "a measured one from the Crystallography Open Database"}, "values": {"r²SCAN_gap_without_the_coupling_eV": 2.67, "r²SCAN_gap_with_the_coupling_eV": 2.67, "valence_top_at": "zone-boundary point k = (1, 0, 0)", "conduction_bottom_at": "Γ", "valence_spin_splitting_meV": 0, "valence_spin_splitting_coefficient_α_eV_Å": 0, "conduction_spin_splitting_meV": 0, "conduction_spin_splitting_coefficient_α_eV_Å": 0}, "ground_state": {"method": "r²SCAN+rVV10", "program": "dft", "energy_above_hull_meV_per_atom": 369, "magnetic_order": "none"}, "notes_on_the_results": {"notes": ["Without the coupling, neither edge is a threefold level that lies clear of the other bands, so no split-off energy is given.", "The remaining notes are on the crystal's structure and ground state.", "Its volume ends 7% smaller than in the measured structure from which it began. The calculation leaves out thermal and zero-point expansion."]}, "run_times": {"this_property": ["r²SCAN single point, 2 runs (56 atoms): 17 s (24 k-points) and 31 s (72 k-points) on 16 vCPUs (Intel Xeon).", "r²SCAN single point with band energies, 3 runs (56 atoms, 24 k-points): from 8 s (bands at 10 k-points) to 28 s (bands at 52 k-points) on 16 vCPUs, summing to 49 s.", "r²SCAN+SOC single point with band energies (56 atoms, 24 k-points, with a search for the band edges over many further k-points): 33 s on 16 vCPUs (AMD EPYC).", "Together these used 35 vCPU-minutes."]}}